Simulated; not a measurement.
{"material": "Ti₃SiC₂ on SiGe(001)", "family": "metallic compounds on silicon and germanium", "design": {"semiconductor": "SiGe", "face": "(001)", "contact": "Ti3SiC2"}, "name": "Ti₃SiC₂ on SiGe(001)", "semiconductor": "SiGe", "semiconductor_face": "(001)", "contact": "Ti3SiC2", "contact_structure": "MAX phase", "contact_space_group": "P6_3/mmc", "spin": "none, so any magnetic order is left out", "terminating_element": null, "segregated_element": null, "method": "Periodic cells of alternating semiconductor and contact, each with two interfaces and its own orientation of the contact, which takes the strain. The learned potential PET-MAD chose each cell's endings and arrangement. Our DFT code then relaxed all but the semiconductor's middle in r²SCAN (PAW, 480 eV). A barrier joins r²SCAN's Fermi level to the bulk's HSE06 band edges through the electrostatic potential in that middle, with spin–orbit coupling in the valence edge. It and the interface energy are means of the cell's two interfaces. The interface energy is against the bulk semiconductor and the strained contact, whose strain energy is the learned potential's, at the chemical potentials given, which are in the middle of any range that is left free, and against the pure element for any added atoms. That with no reservoir has each cell at the potentials that favour it least, of those that the two crystals allow. A relaxation has settled once its forces are under 0.12 eV/Å and the next step promises under 0.03 eV, or once they are under 0.35 eV/Å and two steps have gained under 0.03 eV.", "check_against_measurements": {"summary": "This method failed its comparison with measurements on such contacts. Against published barriers of 12 compound contacts on Si and Ge, half of them sputtered nitrides and most with one reading, it was 0.30 eV off (root mean square). The difference between two contacts was 0.36 eV off, which is worse than the 0.26 eV of predicting none, and had the right sign in only 7 of 18 pairs that differ by 0.2 eV or more. Three of the nitrides, including the worst miss, had an amorphous layer at the interface, which the calculation lacks, but it fails without them too. SiGe and interface energies are unchecked. So these values are this method's, and aren't known to be a real contact's.", "properties": {}}, "notes": ["every interface is clean and at 0 K; the search lets the outer 3 to 4 Å of each crystal mix, which for a reactive metal can take up most or all of the contact, as that may be only 11 Å thick", "the search is short and can miss the lowest arrangement, and the barriers have no image lowering or band bending", "the k-mesh is shifted to leave out the zone's centre, so states at a band's very edge aren't sampled; a negative barrier means that the Fermi level lies in the band, and its size is rough", "VASP supplied the band edges' small steps from the k-mesh to the true extrema, and the spin–orbit shift", "SiGe is an ordered crystal, which stands for the alloy with equal parts"], "caution": "Some of these results are doubtful; see the notes after them.", "electron_barrier_eV": 0.55, "hole_barrier_eV": 0.49, "hse06_band_gap_eV": 1.03, "interface_energy_J_per_m2": 1.18, "interface_energy_with_no_reservoir_J_per_m2": 2.22, "values_are": "means over the cells", "cells_without_a_result": 0, "barrier_standard_error_eV": 0.1, "barrier_standard_error_is": "from the 0.14 eV by which such a contact's cells usually scatter", "chemical_potentials_against_the_elements_eV": {"Si": 0.01, "Ge": 0.01, "Ti": -0.97, "C": -1.47}, "cells": [{"contact_face": "(0001)", "contact_strains_percent": [4.4, -2.7], "area_angstrom2": 107.6, "formula": "C52Ge71Si90Ti91", "electron_barrier_eV": 0.59, "hole_barrier_eV": 0.44, "interface_energy_J_per_m2": 1.13, "k_mesh": [6, 2, 1], "largest_force_eV_per_angstrom": 0.093, "relaxation_settled": true, "thickest_mixed_layer_angstrom": 0.0, "contact_atoms": 169, "contact_atoms_over_3.6_angstrom_from_the_semiconductors": 130, "structure_from_the_learned_potential": {"lattice_angstrom": [[3.921, 3.921, 0.0], [-15.682, 11.762, 0.0], [-1.526, -2.017, 46.648]], "species": ["Ti", "Ti", "Ti", "Ti", "Ti", "Ti", "Ti", "Ti", "Ti", "Ti", "Ti", "Ti", "Ti", "C", "C", "C", "C", "C", "C", "C", "C", "C", "C", "C", "C", "C", "Ti", "Ti", "Ti", "Ti", "Ti", "Ti", "Ti", "Ti", "Ti", "Ti", "Ti", "Ti", "Ti", "Si", "Ge", "Ge", "Ge", "Ge", "Ge", "Ge", "Ge", "Ge", "Si", "Si", "Si", "Si", "Si", "Si", "Si", "Ge", "Ge", "Ge", "Ge", "Ge", "Ge", "Ge", "Si", "Si", "Si", "Si", "Si", "Si", "Si", "Ge", "Ge", "Ge", "Ge", "Ge", "Ge", "Ge", "Si", "Si", "Si", "Si", "Si", "Si", "Si", "Ge", "Ge", "Ge", "Ge", "Ge", "Ge", "Ge", "Si", "Si", "Si", "Si", "Si", "Si", "Si", "Ge", "Ge", "Ge", "Ge", "Ge", "Ge", "Ge", "Si", "Si", "Si", "Si", "Si", "Si", "Si", "Ge", "Ge", "Ge", "Ge", "Ge", "Ge", "Ge", "Si", "Si", "Si", "Si", "Si", "Si", "Si", "Ge", "Ge", "Ge", "Ge", "Ge", "Ge", "Ge", "Si", "Si", "Si", "Si", "Si", "Si", "Si", "Ge", "Ge", "Ge", "Ge", "Ge", "Ge", "Ge", "Si", "Si", "Si", "Si", "Si", "Si", "Si", "Ge", "Ge", "Ge", "Ge", "Ge", "Ge", "Ge", "Si", "Si", "Si", "Si", "Si", "Si", "Si", "Ge", "Ge", "Ge", "Ge", "Ge", "Ge", "Ge", "Ti", "Ti", "Ti", "Ti", "Ti", "Ti", "Ti", "Ti", "Ti", "Ti", "Ti", "Ti", "Ti", "C", "C", "C", "C", "C", "C", "C", "C", "C", "C", "C", "C", "C", "Ti", "Ti", "Ti", "Ti", "Ti", "Ti", "Ti", "Ti", "Ti", "Ti", "Ti", "Ti", "Ti", "Si", "Si", "Si", "Si", "Si", "Si", "Si", "Si", "Si", "Si", "Si", "Si", "Si", "Ti", "Ti", "Ti", "Ti", "Ti", "Ti", "Ti", "Ti", "Ti", "Ti", "Ti", "Ti", "Ti", "C", "C", "C", "C", "C", "C", "C", "C", "C", "C", "C", "C", "C", "Ti", "Ti", "Ti", "Ti", "Ti", "Ti", "Ti", "Ti", "Ti", "Ti", "Ti", "Ti", "Ti", "C", "C", "C", "C", "C", "C", "C", "C", "C", "C", "C", "C", "C", "Ti", "Ti", "Ti", "Ti", "Ti", "Ti", "Ti", "Ti", "Ti", "Ti", "Ti", "Ti", "Ti", "Si", "Si", "Si", "Si", "Si", "Si", "Si", "Si", "Si", "Si", "Si", "Si", "Si"], "cartesian_positions_angstrom": [[-12.577, 14.851, -17.808], [-10.482, 12.754, -17.797], [-13.48, 11.837, -17.766], [-8.33, 10.627, -17.787], [0.983, 5.223, -17.754], [-11.369, 9.729, -17.754], [0.075, 2.217, -17.746], [-2.026, 4.316, -17.702], [-1.09, 7.341, -17.71], [-4.118, 6.447, -17.719], [-9.237, 7.606, -17.689], [-7.135, 5.545, -17.674], [-6.224, 8.551, -17.67], [-10.078, 11.048, -16.641], [-15.193, 12.235, -16.621], [1.389, 3.498, -16.614], [-7.05, 11.929, -16.577], [-2.794, 7.747, -16.555], [-12.174, 13.139, -16.597], [-13.082, 10.148, -16.587], [-1.616, 2.609, -16.541], [-5.822, 6.852, -16.522], [-0.693, 5.615, -16.52], [-7.934, 8.942, -16.52], [-3.734, 4.724, -16.517], [-4.923, 9.841, -16.448], [-8.814, 12.305, -15.529], [2.681, 4.745, -15.518], [-9.67, 9.349, -15.497], [-13.882, 13.527, -15.506], [-2.407, 6.018, -15.445], [-5.445, 5.135, -15.4], [-11.77, 11.472, -15.434], [-10.868, 14.461, -15.436], [-4.495, 8.115, -15.379], [-0.286, 3.936, -15.381], [-7.539, 7.26, -15.358], [-3.278, 2.994, -15.378], [-6.669, 10.276, -15.339], [-8.913, 10.718, -13.492], [2.683, 3.065, -13.468], [1.3, 5.224, -13.444], [-10.225, 12.858, -13.453], [-5.952, 7.833, -13.277], [-2.061, 7.417, -13.244], [-2.176, 4.524, -13.216], [-13.678, 12.07, -13.219], [-9.61, 8.075, -13.2], [-0.167, 4.122, -11.934], [-3.986, 7.818, -11.881], [-4.071, 3.96, -11.84], [-11.701, 11.86, -11.868], [-7.602, 11.581, -11.789], [-7.753, 7.814, -11.753], [-15.536, 11.695, -11.726], [-0.056, 2.047, -10.553], [-11.724, 9.771, -10.543], [-3.915, 9.747, -10.426], [-4.046, 5.905, -10.422], [-0.074, 5.955, -10.386], [-7.698, 9.729, -10.303], [-11.706, 13.702, -10.31], [1.913, 2.004, -9.082], [-9.776, 9.793, -9.079], [-1.982, 1.998, -9.075], [-2.048, 5.903, -9.041], [-9.715, 13.716, -9.021], [-5.927, 5.867, -8.988], [-5.793, 9.768, -8.935], [1.953, 3.949, -7.664], [-13.72, 11.79, -7.664], [-1.978, 3.937, -7.65], [-9.771, 11.744, -7.645], [-9.783, 7.856, -7.629], [-1.985, 7.83, -7.614], [-5.873, 7.811, -7.58], [-7.827, 11.756, -6.241], [-3.92, 7.833, -6.213], [-7.842, 7.848, -6.224], [-0.008, 3.93, -6.258], [-3.929, 3.917, -6.245], [-11.754, 11.771, -6.261], [-0.002, 0.0, -6.261], [-11.762, 9.802, -4.852], [-7.841, 5.881, -4.852], [-7.841, 9.802, -4.852], [0.0, 5.881, -4.852], [-3.921, 5.881, -4.852], [-11.762, 13.722, -4.852], [0.0, 1.96, -4.852], [-5.881, 9.802, -3.465], [-1.96, 5.881, -3.465], [-5.881, 5.881, -3.465], [1.96, 1.96, -3.465], [-1.96, 1.96, -3.465], [-9.802, 9.802, -3.465], [-9.802, 13.722, -3.465], [-9.802, 7.841, -2.079], [-1.96, 7.841, -2.079], [-5.881, 7.841, -2.079], [1.96, 3.921, -2.079], [-1.96, 3.921, -2.079], [-9.802, 11.762, -2.079], [-13.722, 11.762, -2.079], [-3.921, 7.841, -0.693], [0.0, 3.921, -0.693], [-3.921, 3.921, -0.693], [-11.762, 11.762, -0.693], [0.0, 0.0, -0.693], [-7.841, 7.841, -0.693], [-7.841, 11.762, -0.693], [-7.841, 5.881, 0.693], [0.0, 5.881, 0.693], [-3.921, 5.881, 0.693], [-11.762, 13.722, 0.693], [0.0, 1.96, 0.693], [-7.841, 9.802, 0.693], [-11.762, 9.802, 0.693], [-1.96, 5.881, 2.079], [1.96, 1.96, 2.079], [-1.96, 1.96, 2.079], [-9.802, 9.802, 2.079], [-9.802, 13.722, 2.079], [-5.881, 5.881, 2.079], [-5.881, 9.802, 2.079], [-1.96, 7.841, 3.465], [1.96, 3.921, 3.465], [-1.96, 3.921, 3.465], [-9.802, 11.762, 3.465], [-13.722, 11.762, 3.465], [-5.881, 7.841, 3.465], [-9.802, 7.841, 3.465], [0.0, 3.921, 4.852], [-11.762, 11.762, 4.852], [0.0, 0.0, 4.852], [-7.841, 7.841, 4.852], [-7.841, 11.762, 4.852], [-3.921, 3.921, 4.852], [-3.921, 7.841, 4.852], [0.019, 5.884, 6.243], [-11.758, 13.723, 6.242], [-0.023, 1.955, 6.249], [-7.85, 9.803, 6.237], [-11.77, 9.798, 6.245], [-3.934, 5.875, 6.245], [-7.816, 5.881, 6.239], [-1.956, 5.871, 7.601], [-5.869, 9.807, 7.594], [-13.732, 13.704, 7.612], [-9.812, 9.802, 7.637], [-9.805, 13.718, 7.652], [-5.878, 5.871, 7.676], [-1.968, 1.966, 7.686], [-9.798, 7.821, 8.992], [-5.87, 7.887, 9.008], [1.924, 3.87, 9.019], [-1.978, 7.778, 9.025], [-13.692, 11.769, 9.026], [-9.821, 11.752, 9.041], [-1.943, 3.973, 9.049], [3.915, 3.916, 10.353], [-7.832, 11.754, 10.382], [-7.838, 7.842, 10.383], [-3.931, 3.925, 10.408], [-3.934, 7.842, 10.45], [0.004, 3.905, 10.5], [-11.76, 11.729, 10.49], [-7.482, 5.914, 11.734], [-0.36, 1.873, 11.756], [-7.849, 9.797, 11.76], [-4.358, 5.856, 11.766], [0.365, 5.928, 11.778], [-11.749, 13.779, 11.778], [-11.794, 9.72, 11.798], [-3.94, 3.978, 13.743], [-11.511, 15.475, 13.77], [-7.282, 11.265, 13.784], [-8.121, 8.19, 13.786], [1.192, 2.773, 13.797], [-3.069, 7.005, 13.805], [-10.247, 10.313, 13.81], [-5.17, 9.163, 13.82], [-12.36, 12.424, 13.84], [-9.435, 13.388, 13.84], [-0.902, 4.922, 13.85], [-6.052, 6.104, 13.86], [-1.866, 1.909, 13.866], [-9.853, 8.618, 14.886], [-5.653, 4.381, 14.901], [-14.091, 12.845, 14.898], [-8.977, 11.661, 14.906], [2.476, 4.096, 14.916], [-2.645, 5.306, 14.904], [-4.75, 7.439, 14.923], [-0.517, 3.203, 14.936], [-6.874, 9.537, 14.944], [-11.984, 10.721, 14.958], [-7.776, 6.498, 14.99], [-11.124, 13.751, 14.991], [0.35, 6.202, 15.01], [-8.568, 9.941, 16.088], [-5.569, 10.84, 16.107], [-4.35, 5.7, 16.079], [-11.58, 9.021, 16.096], [-13.716, 11.135, 16.105], [-0.127, 1.482, 16.083], [-1.351, 6.618, 16.123], [-2.256, 3.599, 16.105], [-12.807, 14.163, 16.125], [-6.47, 7.82, 16.125], [-3.44, 8.714, 16.13], [-10.69, 12.029, 16.142], [0.777, 4.488, 16.154], [-6.034, 6.056, 18.114], [-3.123, 6.932, 18.115], [-8.272, 8.232, 18.109], [-5.206, 9.06, 18.113], [-10.293, 10.233, 18.111], [-7.311, 11.216, 18.11], [-12.514, 12.406, 18.114], [-9.378, 13.295, 18.112], [1.105, 2.679, 18.117], [-11.51, 15.48, 18.114], [-1.036, 4.84, 18.116], [-1.813, 1.871, 18.116], [-4.0, 4.022, 18.113], [-4.359, 5.704, 20.153], [-1.347, 6.61, 20.116], [-6.473, 7.813, 20.114], [-3.451, 8.718, 20.113], [-8.578, 9.929, 20.138], [-5.565, 10.829, 20.119], [-10.694, 12.032, 20.102], [-11.593, 9.018, 20.134], [-12.805, 14.151, 20.116], [-13.71, 11.128, 20.128], [0.766, 4.498, 20.1], [-0.139, 1.481, 20.151], [-2.255, 3.594, 20.132], [-5.665, 4.396, 21.231], [-2.644, 5.308, 21.237], [-7.77, 6.508, 21.216], [-4.758, 7.421, 21.229], [-9.88, 8.617, 21.233], [-6.863, 9.525, 21.226], [-11.991, 10.733, 21.223], [-8.982, 11.638, 21.228], [-14.103, 12.844, 21.234], [-11.091, 13.743, 21.216], [-0.536, 3.201, 21.229], [2.473, 4.097, 21.225], [0.366, 6.207, 21.217], [-6.063, 6.108, 22.516], [-3.044, 7.021, 22.519], [-8.171, 8.216, 22.512], [-5.152, 9.126, 22.507], [-10.283, 10.328, 22.514], [-7.262, 11.237, 22.514], [-12.396, 12.442, 22.506], [-9.378, 13.345, 22.507], [1.173, 2.796, 22.511], [-11.494, 15.458, 22.51], [-0.938, 4.909, 22.51], [-1.847, 1.891, 22.51], [-3.956, 4.0, 22.519], [-4.353, 5.709, 23.812], [-1.342, 6.622, 23.808], [-6.457, 7.815, 23.792], [-3.441, 8.725, 23.808], [-8.572, 9.92, 23.802], [-5.552, 10.837, 23.802], [-10.684, 12.035, 23.79], [-11.58, 9.022, 23.808], [-12.804, 14.152, 23.794], [-13.7, 11.14, 23.796], [0.768, 4.505, 23.794], [-0.132, 1.49, 23.802], [-2.242, 3.604, 23.8], [-5.65, 4.417, 24.927], [-2.637, 5.318, 24.911], [-7.76, 6.517, 24.898], [-4.746, 7.427, 24.902], [-9.866, 8.624, 24.927], [-6.849, 9.527, 24.886], [-11.989, 10.737, 24.902], [-8.964, 11.638, 24.889], [-14.102, 12.852, 24.911], [-11.082, 13.755, 24.875], [-0.532, 3.205, 24.904], [2.482, 4.114, 24.888], [0.374, 6.222, 24.888], [-6.047, 6.224, 26.941], [-3.016, 7.068, 26.938], [-8.037, 8.234, 26.927], [-5.124, 9.151, 26.939], [-10.243, 10.424, 26.897], [-7.221, 11.2, 26.912], [-12.309, 12.507, 26.887], [-9.376, 13.341, 26.891], [1.233, 2.872, 26.9], [-15.42, 11.535, 26.892], [-0.878, 4.953, 26.921], [-1.861, 1.951, 26.914], [-3.867, 4.013, 26.931]]}, "structure_relaxed_in_r2scan": {"lattice_angstrom": [[3.921, 3.921, 0.0], [-15.682, 11.762, 0.0], [-1.523, -1.981, 46.658]], "species": ["Ti", "Ti", "Ti", "Ti", "Ti", "Ti", "Ti", "Ti", "Ti", "Ti", "Ti", "Ti", "Ti", "C", "C", "C", "C", "C", "C", "C", "C", "C", "C", "C", "C", "C", "Ti", "Ti", "Ti", "Ti", "Ti", "Ti", "Ti", "Ti", "Ti", "Ti", "Ti", "Ti", "Ti", "Si", "Ge", "Ge", "Ge", "Ge", "Ge", "Ge", "Ge", "Ge", "Si", "Si", "Si", "Si", "Si", "Si", "Si", "Ge", "Ge", "Ge", "Ge", "Ge", "Ge", "Ge", "Si", "Si", "Si", "Si", "Si", "Si", "Si", "Ge", "Ge", "Ge", "Ge", "Ge", "Ge", "Ge", "Si", "Si", "Si", "Si", "Si", "Si", "Si", "Ge", "Ge", "Ge", "Ge", "Ge", "Ge", "Ge", "Si", "Si", "Si", "Si", "Si", "Si", "Si", "Ge", "Ge", "Ge", "Ge", "Ge", "Ge", "Ge", "Si", "Si", "Si", "Si", "Si", "Si", "Si", "Ge", "Ge", "Ge", "Ge", "Ge", "Ge", "Ge", "Si", "Si", "Si", "Si", "Si", "Si", "Si", "Ge", "Ge", "Ge", "Ge", "Ge", "Ge", "Ge", "Si", "Si", "Si", "Si", "Si", "Si", "Si", "Ge", "Ge", "Ge", "Ge", "Ge", "Ge", "Ge", "Si", "Si", "Si", "Si", "Si", "Si", "Si", "Ge", "Ge", "Ge", "Ge", "Ge", "Ge", "Ge", "Si", "Si", "Si", "Si", "Si", "Si", "Si", "Ge", "Ge", "Ge", "Ge", "Ge", "Ge", "Ge", "Ti", "Ti", "Ti", "Ti", "Ti", "Ti", "Ti", "Ti", "Ti", "Ti", "Ti", "Ti", "Ti", "C", "C", "C", "C", "C", "C", "C", "C", "C", "C", "C", "C", "C", "Ti", "Ti", "Ti", "Ti", "Ti", "Ti", "Ti", "Ti", "Ti", "Ti", "Ti", "Ti", "Ti", "Si", "Si", "Si", "Si", "Si", "Si", "Si", "Si", "Si", "Si", "Si", "Si", "Si", "Ti", "Ti", "Ti", "Ti", "Ti", "Ti", "Ti", "Ti", "Ti", "Ti", "Ti", "Ti", "Ti", "C", "C", "C", "C", "C", "C", "C", "C", "C", "C", "C", "C", "C", "Ti", "Ti", "Ti", "Ti", "Ti", "Ti", "Ti", "Ti", "Ti", "Ti", "Ti", "Ti", "Ti", "C", "C", "C", "C", "C", "C", "C", "C", "C", "C", "C", "C", "C", "Ti", "Ti", "Ti", "Ti", "Ti", "Ti", "Ti", "Ti", "Ti", "Ti", "Ti", "Ti", "Ti", "Si", "Si", "Si", "Si", "Si", "Si", "Si", "Si", "Si", "Si", "Si", "Si", "Si"], "cartesian_positions_angstrom": [[-12.598, 14.864, -17.758], [-10.496, 12.762, -17.742], [-13.506, 11.836, -17.738], [-8.348, 10.635, -17.729], [0.959, 5.231, -17.71], [-11.388, 9.735, -17.724], [0.058, 2.214, -17.718], [-2.048, 4.315, -17.675], [-1.114, 7.345, -17.666], [-4.141, 6.449, -17.666], [-9.255, 7.61, -17.664], [-7.157, 5.548, -17.64], [-6.243, 8.557, -17.637], [-10.109, 11.045, -16.613], [-15.219, 12.236, -16.586], [1.359, 3.496, -16.591], [-7.07, 11.934, -16.539], [-2.815, 7.754, -16.512], [-12.204, 13.142, -16.565], [-13.105, 10.153, -16.548], [-1.646, 2.612, -16.51], [-5.847, 6.852, -16.495], [-0.729, 5.614, -16.487], [-7.961, 8.936, -16.488], [-3.76, 4.722, -16.476], [-4.95, 9.842, -16.419], [-8.84, 12.301, -15.51], [2.652, 4.742, -15.505], [-9.688, 9.35, -15.483], [-13.907, 13.527, -15.492], [-2.434, 6.016, -15.42], [-5.47, 5.138, -15.376], [-11.798, 11.463, -15.426], [-10.892, 14.464, -15.407], [-4.522, 8.106, -15.356], [-0.318, 3.914, -15.384], [-7.564, 7.251, -15.338], [-3.311, 2.995, -15.346], [-6.689, 10.278, -15.33], [-8.935, 10.674, -13.455], [2.652, 3.036, -13.447], [1.264, 5.176, -13.43], [-10.25, 12.789, -13.444], [-5.971, 7.823, -13.246], [-2.08, 7.39, -13.212], [-2.162, 4.513, -13.214], [-13.704, 12.092, -13.232], [-9.623, 8.07, -13.202], [-0.195, 4.136, -11.858], [-4.011, 7.822, -11.857], [-4.069, 3.95, -11.828], [-11.753, 11.864, -11.826], [-7.603, 11.552, -11.772], [-7.773, 7.807, -11.727], [-15.546, 11.673, -11.723], [-0.055, 2.034, -10.542], [-11.74, 9.759, -10.536], [-3.933, 9.745, -10.4], [-4.041, 5.899, -10.411], [-0.062, 5.975, -10.336], [-7.716, 9.714, -10.269], [-11.711, 13.701, -10.266], [1.908, 1.995, -9.048], [-9.79, 9.76, -9.055], [-1.967, 2.005, -9.038], [-2.046, 5.93, -9.016], [-9.718, 13.696, -8.989], [-5.931, 5.875, -8.977], [-5.809, 9.749, -8.91], [1.951, 3.949, -7.653], [-13.72, 11.777, -7.655], [-1.975, 3.954, -7.643], [-9.775, 11.721, -7.635], [-9.79, 7.833, -7.609], [-1.989, 7.849, -7.595], [-5.872, 7.804, -7.559], [-7.833, 11.749, -6.234], [-3.919, 7.833, -6.202], [-7.844, 7.848, -6.218], [-0.007, 3.933, -6.254], [-3.926, 3.917, -6.241], [-11.755, 11.772, -6.258], [-0.002, -0.004, -6.258], [-11.762, 9.802, -4.852], [-7.841, 5.881, -4.852], [-7.841, 9.802, -4.852], [0.0, 5.881, -4.852], [-3.921, 5.881, -4.852], [-11.762, 13.722, -4.852], [0.0, 1.96, -4.852], [-5.881, 9.802, -3.465], [-1.96, 5.881, -3.465], [-5.881, 5.881, -3.465], [1.96, 1.96, -3.465], [-1.96, 1.96, -3.465], [-9.802, 9.802, -3.465], [-9.802, 13.722, -3.465], [-9.802, 7.841, -2.079], [-1.96, 7.841, -2.079], [-5.881, 7.841, -2.079], [1.96, 3.921, -2.079], [-1.96, 3.921, -2.079], [-9.802, 11.762, -2.079], [-13.722, 11.762, -2.079], [-3.921, 7.841, -0.693], [0.0, 3.921, -0.693], [-3.921, 3.921, -0.693], [-11.762, 11.762, -0.693], [0.0, 0.0, -0.693], [-7.841, 7.841, -0.693], [-7.841, 11.762, -0.693], [-7.841, 5.881, 0.693], [0.0, 5.881, 0.693], [-3.921, 5.881, 0.693], [-11.762, 13.722, 0.693], [0.0, 1.96, 0.693], [-7.841, 9.802, 0.693], [-11.762, 9.802, 0.693], [-1.96, 5.881, 2.079], [1.96, 1.96, 2.079], [-1.96, 1.96, 2.079], [-9.802, 9.802, 2.079], [-9.802, 13.722, 2.079], [-5.881, 5.881, 2.079], [-5.881, 9.802, 2.079], [-1.96, 7.841, 3.465], [1.96, 3.921, 3.465], [-1.96, 3.921, 3.465], [-9.802, 11.762, 3.465], [-13.722, 11.762, 3.465], [-5.881, 7.841, 3.465], [-9.802, 7.841, 3.465], [0.0, 3.921, 4.852], [-11.762, 11.762, 4.852], [0.0, 0.0, 4.852], [-7.841, 7.841, 4.852], [-7.841, 11.762, 4.852], [-3.921, 3.921, 4.852], [-3.921, 7.841, 4.852], [0.023, 5.886, 6.243], [-11.754, 13.732, 6.236], [-0.017, 1.954, 6.251], [-7.846, 9.801, 6.22], [-11.768, 9.798, 6.231], [-3.935, 5.872, 6.242], [-7.82, 5.882, 6.225], [-1.954, 5.868, 7.588], [-5.87, 9.807, 7.567], [-13.721, 13.726, 7.605], [-9.805, 9.798, 7.601], [-9.797, 13.728, 7.634], [-5.888, 5.877, 7.658], [-1.962, 1.959, 7.687], [-9.794, 7.821, 8.954], [-5.88, 7.893, 8.993], [1.945, 3.876, 9.053], [-1.992, 7.786, 9.004], [-13.667, 11.788, 9.005], [-9.812, 11.746, 9.0], [-1.943, 3.97, 9.045], [3.967, 3.9, 10.352], [-7.826, 11.738, 10.33], [-7.855, 7.874, 10.352], [-3.946, 3.954, 10.369], [-3.951, 7.852, 10.436], [-0.004, 3.922, 10.518], [-11.729, 11.737, 10.462], [-7.481, 5.959, 11.716], [-0.282, 1.837, 11.786], [-7.908, 9.816, 11.737], [-4.397, 5.855, 11.761], [0.3, 6.003, 11.789], [-11.479, 13.764, 11.78], [-11.782, 9.695, 11.762], [-3.956, 4.003, 13.778], [-11.522, 15.506, 13.785], [-7.286, 11.286, 13.779], [-8.142, 8.224, 13.782], [1.165, 2.814, 13.812], [-3.074, 7.028, 13.798], [-10.277, 10.366, 13.799], [-5.196, 9.2, 13.819], [-12.393, 12.496, 13.842], [-9.443, 13.431, 13.837], [-0.947, 4.965, 13.861], [-6.074, 6.15, 13.867], [-1.883, 1.955, 13.869], [-9.878, 8.667, 14.866], [-5.671, 4.426, 14.888], [-14.123, 12.889, 14.904], [-8.985, 11.698, 14.873], [2.465, 4.145, 14.897], [-2.673, 5.339, 14.916], [-4.765, 7.466, 14.903], [-0.547, 3.229, 14.924], [-6.898, 9.565, 14.939], [-12.011, 10.762, 14.921], [-7.804, 6.529, 14.97], [-11.142, 13.789, 14.986], [0.322, 6.234, 15.003], [-8.596, 9.966, 16.074], [-5.594, 10.878, 16.085], [-4.378, 5.732, 16.089], [-11.604, 9.053, 16.071], [-13.741, 11.171, 16.098], [-0.155, 1.513, 16.095], [-1.377, 6.652, 16.108], [-2.282, 3.628, 16.11], [-12.831, 14.194, 16.106], [-6.489, 7.852, 16.101], [-3.474, 8.738, 16.094], [-10.707, 12.062, 16.097], [0.747, 4.519, 16.114], [-6.098, 6.112, 18.125], [-3.108, 7.009, 18.128], [-8.236, 8.232, 18.12], [-5.194, 9.149, 18.119], [-10.315, 10.334, 18.115], [-7.328, 11.259, 18.116], [-12.461, 12.447, 18.123], [-9.398, 13.348, 18.114], [1.128, 2.789, 18.129], [-11.542, 15.488, 18.127], [-1.003, 4.914, 18.132], [-1.871, 1.89, 18.13], [-4.005, 4.032, 18.13], [-4.38, 5.741, 20.158], [-1.364, 6.648, 20.152], [-6.485, 7.853, 20.144], [-3.47, 8.756, 20.149], [-8.596, 9.962, 20.146], [-5.581, 10.869, 20.146], [-10.707, 12.073, 20.141], [-11.61, 9.057, 20.15], [-12.822, 14.186, 20.147], [-13.724, 11.167, 20.146], [0.748, 4.534, 20.148], [-0.158, 1.519, 20.157], [-2.268, 3.631, 20.154], [-5.681, 4.439, 21.256], [-2.664, 5.345, 21.256], [-7.788, 6.55, 21.249], [-4.774, 7.458, 21.252], [-9.897, 8.66, 21.249], [-6.882, 9.564, 21.247], [-12.008, 10.772, 21.246], [-8.994, 11.676, 21.249], [-14.122, 12.882, 21.248], [-11.107, 13.785, 21.245], [-0.554, 3.236, 21.252], [2.46, 4.137, 21.253], [0.349, 6.249, 21.25], [-6.08, 6.148, 22.533], [-3.066, 7.055, 22.536], [-8.188, 8.257, 22.528], [-5.172, 9.164, 22.53], [-10.3, 10.367, 22.527], [-7.284, 11.272, 22.528], [-12.414, 12.479, 22.524], [-9.396, 13.383, 22.524], [1.153, 2.831, 22.528], [-11.512, 15.496, 22.525], [-0.958, 4.944, 22.534], [-1.863, 1.928, 22.53], [-3.972, 4.04, 22.535], [-4.373, 5.748, 23.816], [-1.361, 6.656, 23.817], [-6.478, 7.854, 23.808], [-3.464, 8.763, 23.815], [-8.591, 9.961, 23.808], [-5.573, 10.871, 23.809], [-10.703, 12.074, 23.803], [-11.604, 9.058, 23.81], [-12.822, 14.189, 23.804], [-13.721, 11.174, 23.798], [0.749, 4.542, 23.808], [-0.154, 1.525, 23.809], [-2.266, 3.64, 23.811], [-5.675, 4.45, 24.924], [-2.66, 5.354, 24.921], [-7.78, 6.556, 24.914], [-4.767, 7.464, 24.915], [-9.891, 8.658, 24.917], [-6.874, 9.566, 24.906], [-12.007, 10.774, 24.901], [-8.987, 11.676, 24.904], [-14.123, 12.886, 24.906], [-11.104, 13.791, 24.895], [-0.554, 3.241, 24.912], [2.463, 4.144, 24.903], [0.353, 6.26, 24.909], [-6.042, 6.202, 26.957], [-3.055, 7.089, 26.963], [-8.126, 8.269, 26.944], [-5.13, 9.2, 26.955], [-10.254, 10.409, 26.916], [-7.255, 11.238, 26.93], [-12.387, 12.493, 26.908], [-9.382, 13.418, 26.911], [1.177, 2.895, 26.921], [-15.408, 11.58, 26.91], [-0.913, 4.977, 26.94], [-1.874, 1.959, 26.933], [-3.936, 4.081, 26.954]]}}, {"contact_face": "(0001)", "contact_strains_percent": [4.4, 0.4], "area_angstrom2": 76.9, "formula": "C36Ge44Si59Ti65", "electron_barrier_eV": 0.5, "hole_barrier_eV": 0.53, "interface_energy_J_per_m2": 1.22, "rough_electron_barriers_at_the_semiconductors_upper_and_lower_faces_from_the_field_in_its_middle_eV": [0.61, 0.4], "depth_of_the_deepest_atom_whose_bonding_differs_from_the_bulks_angstrom": 5.6, "k_mesh": [6, 2, 1], "largest_force_eV_per_angstrom": 0.092, "relaxation_settled": true, "thickest_mixed_layer_angstrom": 2.0, "contact_atoms": 119, "contact_atoms_over_3.6_angstrom_from_the_semiconductors": 88, "structure_from_the_learned_potential": {"lattice_angstrom": [[3.921, 3.921, 0.0], [-11.762, 7.841, 0.0], [-5.076, 3.172, 42.946]], "species": ["Ti", "Ti", "Ti", "Ti", "Ti", "Ti", "Ti", "Ti", "Ti", "C", "C", "C", "C", "C", "C", "C", "C", "C", "Ti", "Ti", "Ti", "Ti", "Ti", "Ti", "Ti", "Ti", "Ti", "Si", "Si", "Si", "Ge", "Ge", "Ge", "Si", "Si", "Si", "Ge", "Ti", "Ge", "Ge", "Ge", "Ge", "Si", "Si", "Si", "Si", "Si", "Ge", "Ge", "Ge", "Ge", "Ge", "Si", "Si", "Si", "Si", "Si", "Ge", "Ge", "Ge", "Ge", "Ge", "Si", "Si", "Si", "Si", "Si", "Ge", "Ge", "Ge", "Ge", "Ge", "Si", "Si", "Si", "Si", "Si", "Ge", "Ge", "Ge", "Ge", "Ge", "Si", "Si", "Si", "Si", "Si", "Ge", "Ge", "Ge", "Ge", "Ge", "Si", "Si", "Si", "Si", "Si", "Ge", "Ge", "Ge", "Ge", "Ge", "Si", "Si", "Si", "Si", "Si", "Ti", "Ge", "Ge", "Ge", "Ge", "Ge", "Ge", "Ti", "Ti", "Ti", "Ti", "Ti", "Ti", "Ti", "Ti", "Ti", "C", "C", "C", "C", "C", "C", "C", "C", "C", "Ti", "Ti", "Ti", "Ti", "Ti", "Ti", "Ti", "Ti", "Ti", "Si", "Si", "Si", "Si", "Si", "Si", "Si", "Si", "Si", "Ti", "Ti", "Ti", "Ti", "Ti", "Ti", "Ti", "Ti", "Ti", "C", "C", "C", "C", "C", "C", "C", "C", "C", "Ti", "Ti", "Ti", "Ti", "Ti", "Ti", "Ti", "Ti", "Ti", "C", "C", "C", "C", "C", "C", "C", "C", "C", "Ti", "Ti", "Ti", "Ti", "Ti", "Ti", "Ti", "Ti", "Ti", "Si", "Si", "Si", "Si", "Si", "Si", "Si", "Si", "Si"], "cartesian_positions_angstrom": [[-6.374, 10.989, -14.028], [-0.689, 1.425, -14.02], [2.339, 2.334, -14.025], [-7.186, 7.954, -14.005], [0.114, 4.467, -13.96], [-2.944, 3.603, -13.905], [-4.184, 8.838, -13.955], [-5.069, 5.737, -13.886], [-2.025, 6.63, -13.86], [-8.96, 8.423, -12.887], [0.622, 2.723, -12.853], [3.659, 3.621, -12.866], [-5.923, 9.283, -12.831], [1.442, 5.74, -12.807], [-1.614, 4.887, -12.754], [-6.795, 6.219, -12.788], [-3.777, 7.066, -12.707], [-4.668, 4.002, -12.682], [-1.142, 3.103, -11.74], [-8.524, 6.735, -11.731], [1.074, 0.961, -11.719], [-7.692, 9.748, -11.731], [1.946, 4.04, -11.703], [-5.514, 7.565, -11.647], [-3.361, 5.282, -11.52], [-2.532, 8.401, -11.591], [-0.28, 6.149, -11.535], [-6.182, 10.769, -9.717], [-0.392, 1.64, -9.709], [-2.736, 3.373, -9.734], [0.068, 4.137, -9.704], [-4.291, 9.075, -9.616], [-7.336, 8.451, -9.607], [-2.059, 5.92, -9.371], [2.082, 2.068, -9.392], [-5.676, 5.712, -9.33], [2.305, 4.22, -8.033], [0.071, 5.801, -7.858], [-5.777, 7.654, -7.809], [-1.939, 7.809, -7.749], [-9.74, 8.053, -7.663], [-2.047, 4.004, -7.468], [0.057, 0.027, -6.277], [-3.865, 7.826, -6.28], [-7.759, 7.816, -6.286], [0.083, 3.892, -6.262], [-4.037, 3.942, -6.182], [0.0, 1.96, -4.852], [-7.841, 5.881, -4.852], [-7.841, 9.802, -4.852], [0.0, 5.881, -4.852], [-3.921, 5.881, -4.852], [-5.881, 9.802, -3.465], [-1.96, 5.881, -3.465], [-5.881, 5.881, -3.465], [1.96, 1.96, -3.465], [-1.96, 1.96, -3.465], [-9.802, 7.841, -2.079], [-5.881, 3.921, -2.079], [-5.881, 7.841, -2.079], [1.96, 3.921, -2.079], [-1.96, 3.921, -2.079], [-3.921, 7.841, -0.693], [0.0, 3.921, -0.693], [-3.921, 3.921, -0.693], [-7.841, 7.841, -0.693], [0.0, 0.0, -0.693], [-7.841, 5.881, 0.693], [0.0, 5.881, 0.693], [-3.921, 5.881, 0.693], [-7.841, 9.802, 0.693], [0.0, 1.96, 0.693], [-1.96, 5.881, 2.079], [1.96, 1.96, 2.079], [-1.96, 1.96, 2.079], [-5.881, 5.881, 2.079], [-5.881, 9.802, 2.079], [-5.881, 3.921, 3.465], [1.96, 3.921, 3.465], [-1.96, 3.921, 3.465], [-5.881, 7.841, 3.465], [-9.802, 7.841, 3.465], [0.0, 3.921, 4.852], [-7.841, 7.841, 4.852], [0.0, 0.0, 4.852], [-3.921, 3.921, 4.852], [-3.921, 7.841, 4.852], [-0.007, 5.876, 6.258], [-7.817, 9.798, 6.218], [-0.012, 1.958, 6.248], [-3.93, 5.879, 6.26], [-7.842, 5.887, 6.24], [-9.773, 9.738, 7.585], [-5.878, 9.836, 7.633], [-1.968, 5.866, 7.664], [-5.904, 5.92, 7.658], [-1.971, 1.961, 7.667], [2.105, 3.832, 8.941], [-2.073, 7.854, 9.009], [-5.946, 7.916, 9.03], [-9.754, 7.847, 9.065], [-1.98, 3.914, 9.089], [0.259, 3.613, 10.398], [-4.03, 7.935, 10.448], [-7.783, 11.677, 10.449], [-7.837, 7.872, 10.518], [-4.303, 3.963, 10.703], [-1.93, 3.794, 11.636], [-4.639, 6.058, 11.868], [-7.666, 5.916, 11.891], [-0.093, 1.756, 11.92], [-7.713, 9.825, 11.923], [-1.724, 6.388, 12.057], [0.656, 5.264, 12.048], [-4.073, 4.104, 13.984], [1.155, 2.908, 13.97], [-11.453, 7.652, 13.971], [-5.38, 9.404, 14.032], [-8.36, 8.5, 14.032], [-1.846, 2.028, 14.052], [-3.192, 7.173, 14.073], [-6.213, 6.305, 14.076], [-1.002, 5.017, 14.153], [-10.125, 8.964, 15.069], [2.511, 4.164, 15.111], [-5.795, 4.573, 15.149], [-4.94, 7.654, 15.152], [-7.112, 9.82, 15.161], [-7.977, 6.758, 15.166], [-2.773, 5.454, 15.197], [-3.607, 2.427, 15.208], [-0.528, 3.289, 15.208], [-8.857, 10.266, 16.276], [-9.714, 7.23, 16.285], [-0.086, 1.523, 16.291], [-6.673, 8.058, 16.33], [-7.573, 5.028, 16.328], [-4.485, 5.912, 16.336], [0.801, 4.611, 16.35], [-2.334, 3.727, 16.36], [-1.435, 6.756, 16.36], [1.014, 2.846, 18.298], [-7.511, 11.38, 18.288], [-0.956, 4.835, 18.313], [-1.726, 2.051, 18.305], [-3.107, 7.296, 18.311], [-4.252, 4.197, 18.314], [-5.553, 9.437, 18.295], [-6.216, 6.138, 18.306], [-8.367, 8.613, 18.291], [-8.858, 10.258, 20.3], [-9.708, 7.22, 20.3], [0.764, 4.601, 20.294], [-0.119, 1.525, 20.31], [-1.435, 6.752, 20.295], [-2.32, 3.721, 20.29], [-7.56, 5.03, 20.295], [-4.479, 5.911, 20.301], [-6.67, 8.062, 20.281], [-10.146, 8.948, 21.39], [-7.102, 9.814, 21.378], [-0.561, 3.284, 21.384], [2.488, 4.156, 21.389], [-2.742, 5.461, 21.384], [-3.61, 2.412, 21.381], [-4.929, 7.641, 21.379], [-5.796, 4.587, 21.383], [-7.973, 6.771, 21.378], [1.182, 2.849, 22.66], [-11.459, 7.631, 22.658], [-0.998, 5.02, 22.656], [-1.866, 1.984, 22.66], [-3.178, 7.214, 22.657], [-4.05, 4.156, 22.658], [-5.362, 9.38, 22.649], [-6.235, 6.326, 22.652], [-8.404, 8.518, 22.65], [-8.84, 10.251, 23.933], [-9.718, 7.199, 23.921], [0.753, 4.587, 23.936], [-0.123, 1.533, 23.935], [-1.435, 6.774, 23.935], [-2.3, 3.722, 23.936], [-7.54, 5.028, 23.932], [-4.49, 5.901, 23.933], [-6.672, 8.072, 23.922], [-10.15, 8.926, 25.012], [-7.087, 9.811, 25.008], [-0.533, 3.276, 25.019], [2.496, 4.165, 25.026], [-2.743, 5.488, 25.014], [-3.617, 2.4, 25.018], [-4.947, 7.637, 25.013], [-5.78, 4.599, 25.027], [-7.986, 6.785, 25.003], [1.411, 2.769, 27.026], [-11.501, 7.511, 27.038], [-1.08, 4.925, 26.984], [-1.866, 2.141, 26.996], [-3.247, 7.415, 26.996], [-3.858, 4.135, 26.983], [-5.228, 9.384, 27.026], [-6.384, 6.283, 27.013], [-8.428, 8.682, 27.043]]}, "structure_relaxed_in_r2scan": {"lattice_angstrom": [[3.921, 3.921, 0.0], [-11.762, 7.841, 0.0], [-5.428, 3.101, 42.952]], "species": ["Ti", "Ti", "Ti", "Ti", "Ti", "Ti", "Ti", "Ti", "Ti", "C", "C", "C", "C", "C", "C", "C", "C", "C", "Ti", "Ti", "Ti", "Ti", "Ti", "Ti", "Ti", "Ti", "Ti", "Si", "Si", "Si", "Ge", "Ge", "Ge", "Si", "Si", "Si", "Ge", "Ti", "Ge", "Ge", "Ge", "Ge", "Si", "Si", "Si", "Si", "Si", "Ge", "Ge", "Ge", "Ge", "Ge", "Si", "Si", "Si", "Si", "Si", "Ge", "Ge", "Ge", "Ge", "Ge", "Si", "Si", "Si", "Si", "Si", "Ge", "Ge", "Ge", "Ge", "Ge", "Si", "Si", "Si", "Si", "Si", "Ge", "Ge", "Ge", "Ge", "Ge", "Si", "Si", "Si", "Si", "Si", "Ge", "Ge", "Ge", "Ge", "Ge", "Si", "Si", "Si", "Si", "Si", "Ge", "Ge", "Ge", "Ge", "Ge", "Si", "Si", "Si", "Si", "Si", "Ti", "Ge", "Ge", "Ge", "Ge", "Ge", "Ge", "Ti", "Ti", "Ti", "Ti", "Ti", "Ti", "Ti", "Ti", "Ti", "C", "C", "C", "C", "C", "C", "C", "C", "C", "Ti", "Ti", "Ti", "Ti", "Ti", "Ti", "Ti", "Ti", "Ti", "Si", "Si", "Si", "Si", "Si", "Si", "Si", "Si", "Si", "Ti", "Ti", "Ti", "Ti", "Ti", "Ti", "Ti", "Ti", "Ti", "C", "C", "C", "C", "C", "C", "C", "C", "C", "Ti", "Ti", "Ti", "Ti", "Ti", "Ti", "Ti", "Ti", "Ti", "C", "C", "C", "C", "C", "C", "C", "C", "C", "Ti", "Ti", "Ti", "Ti", "Ti", "Ti", "Ti", "Ti", "Ti", "Si", "Si", "Si", "Si", "Si", "Si", "Si", "Si", "Si"], "cartesian_positions_angstrom": [[-6.095, 11.118, -14.013], [-0.444, 1.527, -13.998], [2.607, 2.421, -14.002], [-6.942, 8.083, -13.996], [0.4, 4.572, -13.97], [-2.673, 3.69, -13.938], [-3.92, 8.926, -13.98], [-4.792, 5.854, -13.913], [-1.773, 6.738, -13.906], [-8.688, 8.538, -12.864], [0.876, 2.842, -12.852], [3.926, 3.73, -12.854], [-5.66, 9.393, -12.846], [1.702, 5.846, -12.824], [-1.352, 4.986, -12.797], [-6.525, 6.321, -12.813], [-3.504, 7.178, -12.756], [-4.401, 4.108, -12.734], [-0.902, 3.21, -11.748], [-8.251, 6.826, -11.774], [1.337, 1.081, -11.727], [-7.427, 9.866, -11.703], [2.214, 4.15, -11.704], [-5.222, 7.674, -11.692], [-3.081, 5.388, -11.598], [-2.26, 8.506, -11.648], [-0.043, 6.265, -11.596], [-5.893, 10.932, -9.733], [-0.161, 1.68, -9.736], [-2.684, 3.588, -9.736], [0.234, 4.226, -9.698], [-4.113, 9.118, -9.743], [-6.806, 8.576, -9.6], [-1.848, 5.987, -9.407], [2.26, 2.159, -9.394], [-5.655, 5.705, -9.235], [2.421, 4.38, -8.093], [0.181, 5.826, -7.778], [-5.904, 7.528, -7.623], [-1.917, 7.774, -7.71], [-9.664, 8.175, -7.652], [-1.949, 3.982, -7.451], [0.107, 0.039, -6.31], [-3.89, 7.827, -6.315], [-7.806, 7.808, -6.211], [0.155, 3.883, -6.223], [-3.981, 3.964, -6.174], [0.0, 1.96, -4.852], [-7.841, 5.881, -4.852], [-7.841, 9.802, -4.852], [0.0, 5.881, -4.852], [-3.921, 5.881, -4.852], [-5.881, 9.802, -3.465], [-1.96, 5.881, -3.465], [-5.881, 5.881, -3.465], [1.96, 1.96, -3.465], [-1.96, 1.96, -3.465], [-9.802, 7.841, -2.079], [-5.881, 3.921, -2.079], [-5.881, 7.841, -2.079], [1.96, 3.921, -2.079], [-1.96, 3.921, -2.079], [-3.921, 7.841, -0.693], [0.0, 3.921, -0.693], [-3.921, 3.921, -0.693], [-7.841, 7.841, -0.693], [0.0, 0.0, -0.693], [-7.841, 5.881, 0.693], [0.0, 5.881, 0.693], [-3.921, 5.881, 0.693], [-7.841, 9.802, 0.693], [0.0, 1.96, 0.693], [-1.96, 5.881, 2.079], [1.96, 1.96, 2.079], [-1.96, 1.96, 2.079], [-5.881, 5.881, 2.079], [-5.881, 9.802, 2.079], [-5.881, 3.921, 3.465], [1.96, 3.921, 3.465], [-1.96, 3.921, 3.465], [-5.881, 7.841, 3.465], [-9.802, 7.841, 3.465], [0.0, 3.921, 4.852], [-7.841, 7.841, 4.852], [0.0, 0.0, 4.852], [-3.921, 3.921, 4.852], [-3.921, 7.841, 4.852], [0.007, 5.875, 6.252], [-7.803, 9.801, 6.21], [0.002, 1.962, 6.24], [-3.933, 5.879, 6.253], [-7.847, 5.885, 6.232], [-9.76, 9.756, 7.56], [-5.875, 9.842, 7.633], [-1.96, 5.873, 7.64], [-5.908, 5.903, 7.636], [-1.951, 1.965, 7.66], [2.122, 3.834, 8.934], [-2.031, 7.846, 9.005], [-5.938, 7.893, 9.001], [-9.752, 7.88, 9.042], [-1.984, 3.93, 9.069], [0.299, 3.61, 10.398], [-4.016, 7.882, 10.401], [-7.758, 11.654, 10.445], [-7.829, 7.88, 10.485], [-4.314, 3.975, 10.755], [-1.91, 3.747, 11.576], [-4.762, 6.095, 11.876], [-7.756, 5.888, 11.829], [-0.047, 1.74, 11.923], [-7.434, 9.806, 11.907], [-1.816, 6.339, 11.988], [0.612, 5.24, 12.066], [-4.106, 4.136, 13.928], [1.074, 2.953, 13.97], [-11.526, 7.688, 13.967], [-5.459, 9.457, 13.993], [-8.472, 8.576, 13.991], [-1.913, 2.075, 14.036], [-3.27, 7.213, 13.992], [-6.299, 6.373, 14.017], [-1.078, 5.054, 14.12], [-10.212, 9.01, 15.065], [2.44, 4.216, 15.096], [-5.862, 4.63, 15.057], [-5.008, 7.701, 15.084], [-7.197, 9.867, 15.132], [-8.063, 6.814, 15.099], [-2.85, 5.508, 15.142], [-3.684, 2.473, 15.174], [-0.61, 3.336, 15.189], [-8.915, 10.311, 16.248], [-9.793, 7.259, 16.251], [-0.173, 1.59, 16.271], [-6.75, 8.12, 16.257], [-7.618, 5.073, 16.25], [-4.574, 5.942, 16.258], [0.706, 4.646, 16.314], [-2.393, 3.781, 16.31], [-1.523, 6.84, 16.285], [1.122, 2.839, 18.276], [-7.598, 11.596, 18.268], [-1.082, 5.09, 18.284], [-1.93, 2.017, 18.283], [-3.312, 7.254, 18.266], [-4.176, 4.197, 18.277], [-5.438, 9.377, 18.26], [-6.307, 6.368, 18.261], [-8.552, 8.549, 18.266], [-8.911, 10.302, 20.273], [-9.786, 7.245, 20.27], [0.678, 4.64, 20.264], [-0.194, 1.588, 20.276], [-1.514, 6.824, 20.272], [-2.375, 3.774, 20.266], [-7.611, 5.074, 20.27], [-4.562, 5.948, 20.276], [-6.74, 8.12, 20.265], [-10.218, 8.991, 21.361], [-7.172, 9.86, 21.356], [-0.634, 3.336, 21.355], [2.415, 4.204, 21.356], [-2.816, 5.512, 21.357], [-3.685, 2.464, 21.352], [-5.001, 7.688, 21.362], [-5.869, 4.641, 21.362], [-8.046, 6.815, 21.356], [1.104, 2.894, 22.631], [-11.533, 7.681, 22.63], [-1.073, 5.072, 22.628], [-1.944, 2.024, 22.629], [-3.259, 7.251, 22.631], [-4.126, 4.2, 22.629], [-5.436, 9.421, 22.629], [-6.309, 6.376, 22.631], [-8.484, 8.553, 22.628], [-8.922, 10.292, 23.899], [-9.799, 7.239, 23.899], [0.668, 4.631, 23.903], [-0.207, 1.579, 23.902], [-1.514, 6.812, 23.902], [-2.382, 3.762, 23.898], [-7.622, 5.065, 23.901], [-4.57, 5.941, 23.906], [-6.751, 8.112, 23.906], [-10.23, 8.979, 24.983], [-7.186, 9.854, 24.987], [-0.637, 3.324, 24.988], [2.407, 4.192, 24.994], [-2.824, 5.506, 24.983], [-3.69, 2.453, 24.987], [-5.012, 7.681, 24.996], [-5.879, 4.634, 24.988], [-8.063, 6.805, 24.988], [1.166, 2.854, 26.994], [-11.5, 7.671, 27.004], [-1.069, 5.081, 26.966], [-1.909, 2.049, 26.978], [-3.257, 7.297, 26.975], [-4.085, 4.215, 26.968], [-5.449, 9.45, 27.003], [-6.355, 6.379, 26.991], [-8.48, 8.582, 27.004]]}}], "notes_on_the_results": {"notes": ["in 1 of its 2 cells the two crystals have mixed, so the interface isn't abrupt: the barrier there is that of the mixed layer found, and not of the contact's own crystal and face, and the interface energy includes the heat of that reaction, as far as this thin cell and short search let it go", "the search could add or remove atoms at the chemical potentials given, as if from a reservoir, and the interface energy includes what that gained; had the two crystals been their only source, with pure elements left over, the same cells would give 2.22 J/m², or less if those elements reacted in turn"]}, "run_times": ["structure search with the learned potential PET-MAD, 3 runs (204 to 329 atoms): 781 to 1,489 s each on 16 vCPUs (AMD EPYC, Intel Xeon).", "r²SCAN relaxation in our DFT code (304 atoms): 932 s on 60 vCPUs (Intel Xeon).", "r²SCAN single point in our DFT code (304 atoms): 1,687 s on 60 vCPUs (AMD EPYC).", "r²SCAN relaxation in our DFT code (204 atoms): 1,675 s on 16 vCPUs (AMD EPYC).", "r²SCAN single point in our DFT code (204 atoms): 182 s on 60 vCPUs (Intel Xeon)."]}